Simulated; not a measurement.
{"formula": "Cr2NiRu", "space_group": "P4/mmm", "property": "magnetic ground state among collinear orders", "method": {"name": "r²SCAN", "program": "dft", "known_error": "On metals of V to Ni other than oxides and halides in our tests, it told rightly whether a magnet has a net moment or is an antiferromagnet in 82 of 96, made strong magnets' net moments 14% too large on average, and gave moments to 13 of 22 that have no magnetic order. Its competing phases and elements may have used any of our builds. Put on one zero, their energies agreed within 0.13 meV per atom in nine of ten, but about one magnetic run in fifty ended in another state."}, "notes": ["The moments are spins alone, and a site's is that within a sphere whose radius is about 0.4 of its atom's shortest bond.", "r²SCAN puts the magnetic metals Cr, Fe and Co too low in energy beside many of their compounds, so one that has been made can seem unstable, most of all where that element is among its competing phases.", "Plain r²SCAN's moments in the antiferromagnetic metals that we tested were about right where the measured ones are large, but 1 to 2 μB too high where those are about 2 μB or less. Plain r²SCAN also gives moments, small or large, to many metals that have no magnetic order."], "caution": "Some of these results are doubtful; see the notes after them.", "structure": {"cell": {"a": 3.687, "c": 3.642}, "sites": [["Cr", "2e", 0, 0.5, 0.5], ["Ni", "1a", 0, 0, 0], ["Ru", "1c", 0.5, 0.5, 0]], "relaxed_in": "r²SCAN", "starting_structure": "a calculated one from the Alexandria database"}, "values": {"magnetic_order": "antiferromagnetic", "kind_of_order_is_decided_in_this_method": true, "net_moment_μB_per_formula_unit": 0.0, "site_moments_μB": {"Cr": [2.42, -2.42]}, "list_of_orders": [{"order": "the ground state's order (spins opposed in all of the Cr–Cr pairs at 2.61 Å and none at 3.64 Å)", "energy_meV_per_magnetic_atom": -280}, {"order": "spins opposed in all of the Cr–Cr pairs at 2.61 Å and all at 3.64 Å", "energy_meV_per_magnetic_atom": -200}, {"order": "spins opposed in half of the Cr–Cr pairs at 2.61 Å and all at 3.64 Å", "energy_meV_per_magnetic_atom": -140}, {"order": "Cr opposed to Ru (spins opposed in all of the Cr–Ru pairs at 2.59 Å, none of the Cr–Cr pairs at 2.61 Å and none at 3.64 Å) (0.5 μB on Cr and 0.3 μB on Ru)", "energy_meV_per_magnetic_atom": 0}]}, "ground_state": {"method": "r²SCAN", "program": "dft", "energy_above_hull_meV_per_atom": 90}, "notes_on_the_results": {"notes": ["By their coarse meshes of k-points, the list's energies can be several meV off.", "Spins are opposed in all of the Cr–Cr pairs at 2.61 Å and in none at 3.64 Å. The spins form alternating (100) layers, 1.8 Å apart.", "This is the lowest state found from 21 collinear starts. The list's distances and energies, per Cr, are from rougher runs with fewer k-points, on one structure close to the final one. With the two compared states relaxed and with the full k-points, this state lies 187 meV per Cr below parallel spins. The list leaves out further states, from −71 up.", "This order's structure is far from that of the state with which it's compared, and no relaxation from it ended with parallel spins, so their difference needn't be a coupling of the spins."]}}